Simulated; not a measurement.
{"formula": "VNi9Zn2", "space_group": "P4/mmm", "property": "magnetic ground state among collinear orders", "method": {"name": "r²SCAN", "program": "dft", "known_error": "On metals of V to Ni other than oxides and halides in our tests, it told rightly whether a magnet has a net moment or is an antiferromagnet in 82 of 96, made strong magnets' net moments 14% too large on average, and gave moments to 13 of 22 that have no magnetic order. Its competing phases and elements may have used any of our builds. Put on one zero, their energies agreed within 0.13 meV per atom in nine of ten, but about one magnetic run in fifty ended in another state."}, "notes": ["The moments are spins alone, and a site's is that within a sphere whose radius is about 0.4 of its atom's shortest bond.", "A label such as Ni1 counts that element's sites, in the structure's order.", "Moments that are too large can reverse the polarisation's sign, as they do in iron.", "In our tests r²SCAN made most magnetic metals' net moments too large, a few by over half. A weak moment can be several times too large, and even a large one may not be real."], "caution": "Some of these results are doubtful; see the notes after them.", "values": {"magnetic_order": "ferromagnetic", "kind_of_order_is_decided_in_this_method": false, "net_moment_μB_per_formula_unit": 2.43, "magnetisation_T": 0.22, "site_moments_μB": {"V": -0.22, "Ni1": 0.08, "Ni2": 0.56, "Ni3": 0.49, "Ni4": 0.22}, "spin_polarisation_at_fermi_level_percent": -69, "list_of_orders": [{"order": "parallel spins", "energy_meV_per_magnetic_atom": 0}, {"order": "spins opposed in none of the Ni2–Ni2 pairs at 2.49 Å, none of the Ni2–Ni3 pairs at 2.50 Å and all of the Ni4–Ni4 pairs at 3.43 Å (no moment on V)", "energy_meV_per_magnetic_atom": 3.6}, {"order": "spins opposed in half of the Ni2–Ni2 pairs at 2.49 Å (no moment on V and 0.3 μB on only 1/4 of the Ni)", "energy_meV_per_magnetic_atom": 55}]}, "structure": {"cell": {"a": 3.525, "c": 10.564}, "sites": [["V", "1a", 0, 0, 0], ["Ni", "1c", 0.5, 0.5, 0], ["Ni", "2e", 0, 0.5, 0.5], ["Ni", "2h", 0.5, 0.5, 0.3322], ["Ni", "4i", 0, 0.5, 0.1624], ["Zn", "2g", 0, 0, 0.3332]], "relaxed_in": "r²SCAN", "starting_structure": "a calculated one, made by putting other elements into a structure from the Materials Project or the Crystallography Open Database and relaxing it with the learned potential PET-OMat"}, "ground_state": {"method": "r²SCAN", "program": "dft", "energy_above_hull_meV_per_atom": 6}, "notes_on_the_results": {"notes": ["By their coarse meshes of k-points, the list's energies can be several meV off.", "The polarisation is averaged over about 0.1 eV, and is negative since it favours the minority spin.", "The magnetic order is undecided, since the lowest states are too close to rank with confidence. One of them has opposed spins and no net moment, and the values are for another.", "This is the lowest state found from 20 collinear starts. The list's distances and energies, per magnetic atom, are from rougher runs with fewer k-points, on the structure relaxed from parallel spins. With the full k-points, and relaxed only where that promised a gain, the best other state lies 3.5 meV per magnetic atom higher. The list leaves out further states, from +56 up. The atoms that count as magnetic here are 4/9 of the Ni."]}}